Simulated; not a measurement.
{"formula": "NaCuZrTeSe2", "space_group": "Cmcm", "property": "optical response and colour of a metal", "method": {"name": "r²SCAN", "program": "dft", "known_error": "In our tests on 21 metals, its reflectance near 633 nm missed the measured one by 4 percentage points in the median, but by 19 to 28 in copper, TiN and AuAl₂, and in an earlier test by 38 in VN."}, "notes": ["The spectrum is that of independent particles, without local fields or spin–orbit coupling. The free electrons' damping isn't calculated, but taken as 0.1 eV. The transitions between bands are smeared by 0.1 eV, and their lifetimes, which would smooth peaks and dips, are left out.", "A reflectance is a flat surface's at normal incidence, and the colour is that of its mirror reflection in daylight. They and ε are means over polarisations. The film is free-standing and has that mean ε, and the sunlight is AM1.5G. The sphere is far smaller than the wavelength, and a value for a range is a mean over photon energy. The dip is the lowest clear local minimum from 390 to 750 nm, and its place is only rough.", "The remaining notes are on the crystal's structure and ground state.", "r²SCAN puts Cu's and Ag's filled d levels too high, so such a compound's gap is typically 0.6 to 1.1 eV too narrow, and can close."], "caution": "Some of these results are doubtful; see the notes after them.", "structure": {"cell": {"a": 3.901, "b": 14.154, "c": 10.562}, "sites": [["Na", "4c", 0, 0.2184, 0.25], ["Cu", "4c", 0, 0.5238, 0.25], ["Zr", "4a", 0, 0, 0], ["Te", "4c", 0, 0.9039, 0.25], ["Se", "8f", 0, 0.3763, 0.5662]], "relaxed_in": "r²SCAN", "starting_structure": "a calculated one from the Open Quantum Materials Database"}, "values": {"unscreened_plasma_energy_of_free_electrons_eV": null, "polarisation_of_plasmon_and_onset": "none, as they are those of the mean ε", "lowest_plasmon_eV": null, "interband_onset_eV": null, "reflectance_percent": {"450 nm": 35, "550 nm": 37, "633 nm": 38, "650 nm": 39}, "permittivity_at_633_nm": {"ε1": 8.5, "ε2": 9.6}, "dip_in_reflectance": {"wavelength_nm": 390, "reflectance_percent": 22}, "interband_ε2": {"0.5 eV": 1.3, "0.75 eV": 1.1, "1 eV": 2.1, "1.25 eV": 2.7, "1.5 eV": 4.7, "2 eV": 9.2, "3 eV": 4.6, "5 eV": 8.3}, "colour_CIELAB": {"L*": 68, "a*": -5, "b*": 2, "C*": 6}, "sunlight_absorbed_by_an_opaque_piece_percent": 65, "daylight_through_a_10_nm_film_percent": 38, "width_of_hyperbolic_range_eV": 0.0, "absorption_of_a_small_sphere_in_water_um2_per_um3": {"400 to 700 nm": 15, "700 to 1350 nm": 1.5}, "mean_interband_ε2_from_800_to_2500_nm": 2.3}, "ground_state": {"method": "r²SCAN", "program": "dft", "energy_above_hull_meV_per_atom": 18, "magnetic_order": "none"}, "notes_on_the_results": {"notes": ["In this method it is a semimetal, whose few free carriers depend on how the Fermi level is smeared. Their plasma energy comes out about 0.3 eV (0.5 along a, 0.1 along b and 0.2 along c), which is too rough to count as a value, and the plasmon gets none either.", "Up to 8 eV, the mean ε₂ of the transitions between bands has local peaks of 11 at 1.8 eV, 13 at 2.4 eV and 9.6 at 5.2 eV. It is already over 1 at 0.3 eV, the lowest energy that is looked at, so no onset is given.", "At 633 nm, by axis, ε is 12 + 12i along a, 11 + 4.3i along b and 3.4 + 13i along c. Depending on the polarisation, it reflects 40% along a, 30% along b and 42% along c, a contrast of 12 points.", "Between 0.5 and 5 eV, a small sphere of it in water absorbs with its most prominent peak at 2.80 eV, where its cross-section for each volume is 29 μm² per μm³ and ε is −1.9 + 6.3i for the polarisation that absorbs most. The sphere's plasmon needs ε₁ near −3.5 and a small ε₂.", "From 6.99 eV to 7.90 eV, ε₁ is negative for one polarisation and positive for another, and that is the widest of several such stretches. But to count as hyperbolic it has to be larger in size than ε₂ in both, and no such range is 0.05 eV wide. Within that stretch it comes nearest at 7.12 eV, where ε is −1.2 + 6.6i along a, 1.5 + 8.2i along b and 0.35 + 4.7i along c.", "The remaining notes are on the crystal's structure and ground state.", "Spin–orbit coupling takes the ground state's density of states at the Fermi level from 0.05 to 0.07 per eV per atom."]}, "run_times": {"this_property": ["r²SCAN single point with independent-particle optics (12 atoms, 192 k-points, 180 bands, k·p interpolation between the k-points): 7.4 min on 4 vCPUs (Intel Xeon)."]}}